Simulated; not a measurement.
{"formula": "FePCl8", "space_group": "Pbcm", "property": "refractive index and optical absorption", "method": {"name": "r²SCAN+U+rVV10 by independent particles, moved to HSE06's gap, without excitons, local fields, phonons or spin–orbit coupling", "program": "dft", "known_error": "We have no test on magnets, and in our tests on 54 other crystals with direct gaps over 1.2 eV, it missed the refractive index measured below the gap by 3% on average."}, "notes": ["In a magnet one shift for all transitions is crude, and those within an ion's own shell, which colour many such crystals, are missing.", "The onsets share the error of HSE06's gap. In our tests on 44 magnetic insulators of 3d metals, HSE06 missed the measured gap, mostly an edge of absorption, by 0.7 eV on average, and was usually too wide.", "The remaining notes are on the crystal's structure and ground state.", "In our tests on five chlorides and bromides, the gap in r²SCAN with a U was up to 1.5 eV too narrow.", "r²SCAN+U+rVV10 can choose the wrong magnetic order, or give one to a crystal that really has none."], "values": {"refractive_index_at_long_wavelengths": 1.78, "electronic_permittivity": 3.16, "refractive_index_at_589_nm": 1.83, "refractive_index_at_589_nm_by_polarisation": {"along a": 1.86, "along b": 1.8, "along c": 1.83}, "birefringence_at_long_wavelengths": 0.048, "birefringence_at_589_nm": 0.061, "abbe_number": 20, "onset_of_direct_absorption_at_1_per_μm_eV": 3.86, "onset_above_band_gap_eV": 0.09, "onset_of_direct_absorption_at_10_per_μm_eV": 3.92, "direct_absorption_at_589_nm_per_μm": 0, "efficiency_of_an_ideal_solar_cell_0.5_μm_thick_by_direct_absorption_percent": 0.2}, "structure": {"cell": {"a": 5.981, "b": 13.582, "c": 13.644}, "sites": [["Fe", "4d", 0.2479, 0.0247, 0.25], ["P", "4c", 0.5453, 0.25, 0], ["Cl", "4d", 0.183, 0.1862, 0.25], ["Cl", "4d", 0.3885, 0.501, 0.25], ["Cl", "8e", 0.114, 0.5405, 0.6142], ["Cl", "8e", 0.2631, 0.7018, 0.1053], ["Cl", "8e", 0.3537, 0.144, 0.5467]], "relaxed_in": "r²SCAN+U+rVV10 (U = 2.5 eV on Fe)", "starting_structure": "a calculated one from the Materials Project"}, "ground_state": {"method": "r²SCAN+U+rVV10", "program": "dft", "energy_above_hull_meV_per_atom": 0, "magnetic_order": "antiferromagnetic"}, "notes_on_the_results": {"notes": ["Every transition is moved up by 0.92 eV, which makes the least direct gap 3.82 eV, as in HSE06. The band gap in HSE06 is 3.76 eV, and without phonons nothing is absorbed between the two.", "The transition across r²SCAN+U+rVV10's least direct gap, at Γ, is weak: its Kane energy 2|p|²/m is 0.07 eV, as a mean over polarisations (0.03 along a, 0.05 along b and 0.11 along c). Several states lie at each end, and the Kane energy is summed over those at one end. The first transition at that point whose mean Kane energy is 1 eV or more lies 2.26 eV higher.", "The polarisations' onsets lie close together: their spread, from where one reaches 1 per μm to where all do, is 0.08 eV.", "Up to 11 eV, the mean ε₂, smoothed by 0.1 eV, has 6 peaks, of which the lowest in energy and the most prominent are 2.4 at 4.3 eV, 2.5 at 6.0 eV, 2.6 at 8.1 eV and 3.9 at 9.3 eV."]}, "run_times": {"this_property": ["HSE06 single point with band energies (40 atoms, 6 k-points, bands at 6 k-points, spin-polarised): 85 s on 32 vCPUs (Intel Xeon).", "r²SCAN+U+rVV10 single point with independent-particle optics (40 atoms, 32 k-points, 370 bands, k·p interpolation between the k-points, spin-polarised): 6.7 min on 16 vCPUs (Intel Xeon).", "r²SCAN+U+rVV10 single point with independent-particle optics (40 atoms, 32 k-points, 1 k-point for the optics, 104 empty bands, spin-polarised): 4.8 min on 16 vCPUs (Intel Xeon).", "Together these used 3.8 vCPU-hours."]}}